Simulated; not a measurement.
{"formula": "La3CoGa10", "space_group": "Pmmm", "property": "electric field gradients and quadrupole couplings", "method": {"name": "r²SCAN", "program": "dft", "known_error": "In our tests on 74 crystals, 83 quadrupole couplings of various elements lay typically 10% from the measured ones, and within 25% four times in five, though small ones can be far off."}, "notes": ["The gradients are for atoms at rest. Vzz is the tensor's principal value of largest size. A coupling is the size of eQVzz/h, for the isotope's tabulated quadrupole moment Q (Stone, IAEA, INDC(NDS)-0833, 2021). A site's number counts its element's sites in the structure's order.", "The remaining notes are on the crystal's structure and ground state.", "r²SCAN puts the magnetic metals Cr, Fe and Co too low in energy beside many of their compounds, so one that has been made can seem unstable, most of all where that element is among its competing phases."], "caution": "Some of these results are doubtful; see the notes after them.", "structure": {"cell": {"a": 4.281, "b": 4.33, "c": 15.39}, "sites": [["La", "1a", 0, 0, 0], ["La", "2s", 0.5, 0, 0.2569], ["Co", "1d", 0.5, 0, 0.5], ["Ga", "2q", 0, 0, 0.418], ["Ga", "2r", 0, 0.5, 0.1589], ["Ga", "2r", 0, 0.5, 0.3177], ["Ga", "2t", 0.5, 0.5, 0.0811], ["Ga", "2t", 0.5, 0.5, 0.4181]], "relaxed_in": "r²SCAN", "starting_structure": "a guess, made by putting other elements into another crystal's structure, and relaxing or resizing it with learned potentials"}, "values": {"sites": {"La1": {"Vzz_1e21_V_per_m2": -2.91, "asymmetry": 0.74, "isotope": "139La", "quadrupole_coupling_size_MHz": 14.5, "highest_NQR_line_MHz": 2.92}, "La2": {"Vzz_1e21_V_per_m2": -2.44, "asymmetry": 0.13, "isotope": "139La", "quadrupole_coupling_size_MHz": 12.2, "highest_NQR_line_MHz": 2.6}, "Co": {"Vzz_1e21_V_per_m2": null}, "Ga1": {"Vzz_1e21_V_per_m2": 9.89, "asymmetry": 0.09, "Vzz_axis": "along b", "isotope": "69Ga", "quadrupole_coupling_size_MHz": 40.9, "highest_NQR_line_MHz": 20.5}, "Ga2": {"Vzz_1e21_V_per_m2": 1.53, "asymmetry": 0.39, "Vzz_axis": "along b", "isotope": "69Ga", "quadrupole_coupling_size_MHz": 6.34, "highest_NQR_line_MHz": 3.25}, "Ga3": {"Vzz_1e21_V_per_m2": -0.78, "asymmetry": 0.15, "Vzz_axis": "along c (towards a neighbouring Ga)", "isotope": "69Ga", "quadrupole_coupling_size_MHz": 3.24, "highest_NQR_line_MHz": 1.63}, "Ga4": {"Vzz_1e21_V_per_m2": 1.28, "asymmetry": 0.69, "Vzz_axis": "along c (towards a neighbouring Ga)", "isotope": "69Ga", "quadrupole_coupling_size_MHz": 5.31, "highest_NQR_line_MHz": 2.86}, "Ga5": {"Vzz_1e21_V_per_m2": 9.52, "asymmetry": 0.07, "Vzz_axis": "along a", "isotope": "69Ga", "quadrupole_coupling_size_MHz": 39.4, "highest_NQR_line_MHz": 19.7}}}, "ground_state": {"method": "r²SCAN", "program": "dft", "energy_above_hull_meV_per_atom": 2, "magnetic_order": "none"}, "notes_on_the_results": {"notes": ["In 10²¹ V/m², Vzz comes out as −0.87 (asymmetry 0.42) at Co. That isn't given as a value, since it changes much with the k-points.", "By Löwdin's projections, Ga1's p orbital along the axis of Vzz holds 0.56 electrons, and the two across it 0.76 each on average; Ga2's p orbital along the axis of Vzz holds 0.82 electrons, and the two across it 0.76 each on average; Ga5's p orbital along the axis of Vzz holds 0.57 electrons, and the two across it 0.77 each on average. These counts move charge from anions to cations, so they compare only between sites with like neighbours, and to about 0.03 electron. In our tests such counts followed large changes of a gradient, but not always those of about 10%.", "At La1 and La2, a coarser mesh of k-points may change the gradient by up to a quarter, or by 0.04 × 10²¹ V/m² where it is small."]}, "run_times": {"this_property": ["r²SCAN single point with electric field gradients, 2 runs (14 atoms): 15 s (324 k-points) and 29 s (660 k-points) on 16 vCPUs (AMD EPYC).", "r²SCAN single point (14 atoms, 324 k-points): 25 s on 16 vCPUs (AMD EPYC).", "Together these used 18 vCPU-minutes."]}}